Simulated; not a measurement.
{"formula": "La2NiRuO6", "space_group": "P2_1/c", "property": "vacancy", "of": {"defect": "O vacancy", "site": ["O", "4e", 0.2498, 0.6993, 0.0412], "charge": 0}, "method": {"name": "r²SCAN+U (U = 2.4 eV on Ni) supercell, relaxed in a fixed cell", "program": "dft", "known_error": ""}, "notes": ["It is in a ferrimagnetic supercell of 80 atoms that repeats every 11.2 Å.", "With a U, the energy of elemental O has a shift that is fitted to measured formation enthalpies.", "In the compound the chemical potential of O is at most its element's, and wherever it is lower, the vacancy costs less by as much.", "Only the neutral defect was calculated, though in a crystal with a gap a charged one may cost less.", "An element's sites are numbered in the order in which the structure lists them.", "The remaining notes are on the crystal's structure and ground state.", "r²SCAN+U can choose the wrong magnetic order, or give one to a crystal that really has none."], "caution": "The crystal's structure or ground state is in some doubt; see the notes after the results.", "structure": {"cell": {"a": 5.594, "b": 5.587, "c": 9.653, "beta": 125.23}, "sites": [["La", "4e", 0.2595, 0.0514, 0.7511], ["Ni", "2a", 0, 0, 0], ["Ru", "2d", 0.5, 0, 0.5], ["O", "4e", 0.1688, 0.0083, 0.2534], ["O", "4e", 0.2498, 0.6993, 0.0412], ["O", "4e", 0.3441, 0.2113, 0.0482]], "relaxed_in": "r²SCAN+U (U = 2.4 eV on Ni)", "starting_structure": "a measured one from the Crystallography Open Database"}, "values": {"formation_energy_with_its_atom_put_in_its_element_eV": 4.55, "element_as": "O₂'s fitted energy", "change_of_net_moment_muB": 0.0}, "ground_state": {"method": "r²SCAN+U", "program": "dft", "energy_above_hull_meV_per_atom": 0, "magnetic_order": "ferrimagnetic"}, "notes_on_the_results": {"notes": ["Of the sites that DFT relaxed, the cheapest is O2.", "Relaxing moves the nearest atoms: 1 Ru by 0.16 Å inwards; 1 Ni by 0.06 Å outwards.", "The crystal's gap in r²SCAN+U is 0.26 eV, and the vacancy leaves no level deep in it, and no free electrons or holes. Its filled levels lie in the valence band or near it, so any electrons that it frees lie that low, which doesn't rule out a deep donor.", "Taken as a simple anion's, the vacancy frees two electrons. A U can hold them on single atoms, so relaxations were started with them on chosen atoms, and with none chosen. In the lowest, no single atom with a U takes up much of them. Of the three starts, two ended in that state. The start on 1 Ni at 2.1 Å and 1 Ni at 4.1 Å ended with them partly on 1 Ni at 2.1 Å, 0.58 eV higher, and with a net moment of 1.8 μB in the cell against the lowest's 0.0. Other placements may be lower.", "A learned potential (PET-OMat) gave DFT its first guesses, and found no other low minimum by pushing the atoms around this vacancy. Also relaxed: O1, 0.03 eV higher (its largest move is Ru's 0.18 Å); O3, 0.05 eV higher (its largest move is Ru's 0.21 Å).", "The remaining notes are on the crystal's structure and ground state.", "Against the structure on which the magnetic orders were first compared, the lowest one's relaxation shifts atoms by up to 0.05 Å.", "The crystal has moments on Ru, which has no U, and in our tests on such compounds so narrow a gap in r²SCAN+U was typically a seventh of HSE06's.", "The ground state leaves out spin–orbit coupling, which is strong on Ru, and can change or remove the moments, and with them the order and any gap."]}, "run_times": {"this_property": ["The learned potential PET-OMat, relaxations of a supercell with a vacancy (79 atoms, 3 defect positions): 69 s on 16 vCPUs (AMD EPYC).", "r²SCAN+U relaxation in a fixed cell, 10 runs (2×2×2 k-mesh, spin-polarised): from 1.8 min (79 atoms, 6 steps) to 4.9 min (79 atoms, 7 steps) on 16 vCPUs, summing to 35 min.", "r²SCAN+U single point (20 atoms, 32 k-points, spin-polarised): 27 s on 4 vCPUs (Intel Xeon).", "r²SCAN+U single point, 4 runs (spin-polarised): from 23 s (20 atoms, 192 k-points) to 13 min (79 atoms, 48 k-points) on 16 vCPUs, summing to 32 min.", "Together these used 18 vCPU-hours.", "Its runs, timed or not, include those on the perfect crystal, but not any shared ones behind its element's energy."]}}